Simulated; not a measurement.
{"step": "AlCl* + H* → Al* + HCl*", "face": "Rh(100)", "about": "Part of a network of reactions for the thermal atomic layer deposition of Rh on itself. The slab was cut from the crystal at rev-vdW-DF2's lattice (a = 3.811 Å), and is 7.6 Å thick, with its lowest 60% of atoms held. In rev-vdW-DF2 its surface energy is 14% above that of the lowest face that was tried, (111). In rev-vdW-DF2's tests of this slab with Cl, CO and an adatom, a finer k-mesh than the energies' moved an energy of adsorption by up to 0.01 eV (0.6%), a wider cell (where the site was the same) by 0.007 eV (0.4%), and more held layers by 0.02 eV (1.1%), where the percentages are of those energies' mean size.", "method": "Plane-wave PAW DFT in our DFT code. rev-vdW-DF2 made the structures and vibrations, from starts that learned potentials proposed, and r²SCAN+rVV10, optB88-vdW and RPBE are single points on those structures. optB88-vdW is close kin to rev-vdW-DF2, so their agreement shows little, and RPBE has no dispersion, so it binds large fragments too weakly. A star marks what is adsorbed. Each fragment is alone in its cell on a clean face, where a film that grows is crowded and rough. Energies are electronic, with no zero-point energy unless they say so. The slab is Rh80, with its lowest 48 atoms held, in a cell of 1.16 nm² by 25 Å, with a dipole correction. Its k-mesh is 2×2 shifted for structures and 3×3 for energies, which are extrapolated from a Gaussian smearing of 0.2 eV. Each energy had a search for lower electronic states. rev-vdW-DF2's also tested for a magnet, and the other methods have spin only where it found one. Wavenumbers are with the slab held still, so by the reduced mass the stretch of a bond to one of its atoms is too low, by up to about half where that atom is much the lighter. Reactants and products are each at their lowest found, and apart, from runs that aren't among those timed here. Atoms count as bonded within 1.22 times the sum of their covalent radii plus 0.1 Å, and hollows of different stacking aren't told apart.", "search": "The learned potential PET-MAD began 18 scans and 40 guesses with the bonds half made, and refined the lowest, which it also tried at 24 other places. Another learned potential climbed from 32 copies of the lowest tops. DFT tried 1 of the lowest paths, and a lower one may exist. Moves between sites and conformers are taken to be faster than the step. One calculator jumped between all these structures, which is the likely cause of any warning on its trajectory's energy.", "known_errors": ["Against 15 barriers of small molecules on Ru, Rh, Ir and NiAl, derived from measurements (three are those of functionals that match molecular beams, one of them RPBE), the mean absolute error was 0.41 eV (46% of the mean size) in rev-vdW-DF2, 0.50 (55%) in r²SCAN+rVV10, 0.35 (39%) in optB88-vdW and 0.16 (18%) in RPBE. On average rev-vdW-DF2 put the 7 from the gas 0.56 eV (77%) too low, the 5 splittings on the surface 0.29 eV (31%) too low and the 3 recombinations 0.28 eV (22%) too high. In rev-vdW-DF2, 29 differences between them of over 0.2 eV (0.87 on average) were 58% off, and 86% had the right sign. So rev-vdW-DF2 missed our pass mark (0.2 eV and 25%, with differences under 50% off and 85% right in sign). RPBE met it. Trends between faces are barely tested. No measured case had a halogen, a precursor or a large ligand, or was on Mo or a silicide.", "In all 26 whole reactions that were checked against tabulated enthalpies (of metal halides, carbonyls and RuO₄), all four methods put the way from the gaseous precursor to the film too far uphill, by a mean 1.6 to 1.9 eV a molecule (47% to 57% of the mean size). Their spread doesn't show this error, and how it's shared among the steps is unknown.", "A random 162 steps were searched again on PET-MAD alone, about three times as hard and from another seed. In rev-vdW-DF2 its top was over 0.1 eV lower (about 14% of a typical barrier) in 24, and that much higher in 11. Only 10 of the lower ones were converged saddles that lead to the products, and those were at most 0.5 eV lower.", "As a test of the program alone, VASP made r²SCAN+rVV10 single points on the same structures for 1099 steps of smaller fragments without spin. Its barriers differed from our DFT code's by a mean 0.004 eV (0.6% of their mean size), and by at most 0.03."], "outcome": "On the lowest proposed path DFT couldn't converge this step's saddle, so the barrier is only an estimate, which may be too high or too low. The top is no stationary point: DFT relaxed it with its reacting coordinates held where PET-MAD's path was highest, and with springs on any other bond within the adsorbate that was about to part. ", "in_rev-vdW-DF2": {"apart": {"AlCl*": "Al to 4 Rh", "H*": "H to 2 Rh", "Al*": "Al to 4 Rh"}, "at_the_top": {"bonds_to_the_slab_Å": {"Al1–Rh(s)": [2.46, 2.46, 2.47, 2.47]}, "own_bonds_Å": {"Al1–Cl2": 2.81, "Cl2–H3": 1.34}, "bader_charge_e": 1.41, "bader_charges_e": {"Al1": 1.48, "Cl2": -0.37, "H3": 0.3}, "work_function_eV": {"clean": 5.37, "with_it": 5.03}, "d_band_centre_of_the_bonded_atoms_when_clean_eV": -1.69, "largest_move_of_a_slab_atom_Å": 0.06, "wavenumbers_cm-1": "42i 28 62 159 224 224 286 424 2261", "structure_Å": "Al1 0.00 0.00 1.55; Cl2 -2.01 0.07 3.51; H3 -2.63 0.12 2.33; Rh(s) -1.37 -1.38 0.02; Rh(s) -1.37 1.37 0.02; Rh(s) 1.38 -1.38 0.04; Rh(s) 1.38 1.38 0.04"}}, "notes": ["HCl* has no energy, as it relaxed to Cl* + H*."], "doubts": ["Some of these results are doubtful; see the notes after them."], "notes_on_the_results": {"doubts": ["No minimum was found for HCl on this face, so the barrier leaves out the products. With HCl as a gas they lie 2.14 eV above the reactants in rev-vdW-DF2, and 0.34 eV above this top, so freeing it takes at least that much more."]}, "run_times": ["a search for a fragment's poses with the learned potential PET-MAD (82 atoms): 132 s on 16 vCPUs (AMD EPYC).", "a search for a step's saddles with the learned potential PET-MAD (83 atoms): 2,181 s on 16 vCPUs (AMD EPYC).", "rev-vdW-DF2 search for a saddle and its ends in our DFT code, with the learned potential PET-MAD choosing the steps (83 atoms): 3,994 s on 16 vCPUs (Intel Xeon).", "rev-vdW-DF2 relaxation of a slab in our DFT code (80 atoms): 67 s on 16 vCPUs (Intel Xeon).", "rev-vdW-DF2 single point on a slab in our DFT code, with a search for lower electronic states, 3 runs (80 to 83 atoms): 36 to 509 s each on 16 vCPUs (AMD EPYC).", "r²SCAN+rVV10 single point on a slab in our DFT code, with a search for lower electronic states, 2 runs (80 to 83 atoms): 157 to 213 s each on 16 vCPUs (AMD EPYC).", "optB88-vdW single point on a slab in our DFT code, with a search for lower electronic states, 2 runs (80 to 83 atoms): 69 to 129 s each on 16 vCPUs (AMD EPYC, Intel Xeon).", "RPBE single point on a slab in our DFT code, with a search for lower electronic states, 2 runs (80 to 83 atoms): 37 to 153 s each on 16 vCPUs (AMD EPYC, Intel Xeon).", "searches for saddles and their ends with a learned potential, and not DFT (83 atoms): 27 s on one shared H100.", "rev-vdW-DF2 force constants of an adsorbate by finite differences in our DFT code (83 atoms): 427 s on 16 vCPUs (AMD EPYC)."]}